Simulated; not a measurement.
{"formula": "CdMn3Br8", "space_group": "R-3m", "property": "refractive index and optical absorption", "method": {"name": "r²SCAN+U+rVV10 by independent particles, moved to HSE06's gap, without excitons, local fields, phonons or spin–orbit coupling", "program": "dft", "known_error": "We have no test on magnets, and in our tests on 54 other crystals with direct gaps over 1.2 eV, it missed the refractive index measured below the gap by 3% on average."}, "notes": ["In a magnet one shift for all transitions is crude, and those within an ion's own shell, which colour many such crystals, are missing. Local fields would lower the index and the absorption most for light polarised perpendicular to its layers. In our tests on four layered semiconductors, that index less the one within the layers was 0.2 to 0.6 too high, so a large birefringence may be half the real one, and a small one many times too small or of the wrong sign.", "The onsets share the error of HSE06's gap. We have no test on such magnets, and in our tests on 44 magnetic insulators of 3d metals HSE06 missed the measured gap by 0.7 eV on average.", "The remaining notes are on the crystal's structure and ground state.", "In our tests on five chlorides and bromides, the gap in r²SCAN with a U was up to 1.5 eV too narrow.", "r²SCAN+U+rVV10 can choose the wrong magnetic order, or give one to a crystal that really has none."], "values": {"refractive_index_at_long_wavelengths": 1.96, "electronic_permittivity": 3.82, "refractive_index_at_589_nm": 2.0, "refractive_index_at_589_nm_by_polarisation": {"across c": 2.02, "along c": 1.97}, "birefringence_at_long_wavelengths": 0.044, "birefringence_at_589_nm": 0.049, "abbe_number": 29, "onset_of_direct_absorption_at_1_per_μm_eV": 4.61, "onset_above_band_gap_eV": 0.83, "onset_of_direct_absorption_at_10_per_μm_eV": 5.34, "direct_absorption_at_589_nm_per_μm": 0, "efficiency_of_an_ideal_solar_cell_0.5_μm_thick_by_direct_absorption_percent": 0.0}, "structure": {"cell": {"a": 7.788, "c": 18.819}, "sites": [["Cd", "3a", 0, 0, 0], ["Mn", "9e", 0.5, 0, 0], ["Br", "6c", 0, 0, 0.253], ["Br", "18h", 0.1628, 0.8372, 0.5851]], "relaxed_in": "r²SCAN+U+rVV10 (U = 1.7 eV on Mn)", "starting_structure": "a calculated one from the Alexandria database"}, "ground_state": {"method": "r²SCAN+U+rVV10", "program": "dft", "energy_above_hull_meV_per_atom": 3, "magnetic_order": "antiferromagnetic"}, "notes_on_the_results": {"notes": ["Every transition is moved up by 0.66 eV, which makes the least direct gap 3.78 eV, as in HSE06. That is also its band gap.", "The transition across r²SCAN+U+rVV10's least direct gap is forbidden or nearly so: its Kane energy 2|p|²/m is under 0.01 eV. The first transition at that point whose mean Kane energy is 1 eV or more lies 0.87 eV higher.", "Direct absorption that is under 1 per μm, but can still matter in a thick piece, begins at the least direct gap of 3.78 eV.", "Some polarisation reaches 1 per μm at 4.47 eV, and at 4.64 eV all of them do, a spread of 0.17 eV. By axis, it is first reached at 4.64 eV across c and 4.47 eV along c.", "Up to 11 eV, the mean ε₂, smoothed by 0.1 eV, has peaks of 4.5 at 6.5 eV, 6.7 at 7.6 eV and 5.1 at 8.6 eV."]}, "run_times": {"this_property": ["HSE06 single point with band energies (24 atoms, 16 k-points, bands at 2 k-points, spin-polarised): 41 s on 32 vCPUs (AMD EPYC).", "r²SCAN+U+rVV10 single point with independent-particle optics (24 atoms, 64 k-points, 269 bands, k·p interpolation between the k-points, spin-polarised): 1.8 min on 16 vCPUs (AMD EPYC).", "r²SCAN+U+rVV10 single point with independent-particle optics (24 atoms, 64 k-points, 1 k-point for the optics, 81 empty bands, spin-polarised): 41 s on 16 vCPUs (AMD EPYC).", "Together these used 62 vCPU-minutes."]}}